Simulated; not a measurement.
{"formula": "La2Co2Ga2C", "space_group": "C2/m", "property": "Bader charges", "method": {"name": "r²SCAN, with Bader's analysis of the density", "program": "our DFT code", "known_error": "In our tests on over 100 crystals, our DFT code's and VASP's mean charges of an element differed by 0.01 e in the median, and by about 0.3 e at most, in perchlorates, where our DFT code's match a calculation with all the electrons."}, "notes": ["A Bader charge is not an oxidation state: in a salt it's usually smaller, and in an alloy it also counts how the atoms share the space.", "Our own script averages the atoms' charges, and gives any maximum of the density on a bond between two like atoms of a non-metal or metalloid to those atoms.", "Electrons between the atoms, as in an electride, count as an atom's unless the density has a maximum there.", "The remaining notes are on the crystal's structure and ground state.", "r²SCAN puts the magnetic metals Cr, Fe and Co too low in energy beside many of their compounds, so one that has been made can seem unstable, most of all where that element is among its competing phases.", "r²SCAN can give a metal moments that are too large, or that the real one lacks, and can choose the wrong order."], "caution": "The crystal's structure or ground state is in some doubt; see the notes after the results.", "structure": {"cell": {"a": 11.29, "b": 4.153, "c": 7.258, "beta": 129.5}, "sites": [["La", "4i", 0.4477, 0, 0.7062], ["Co", "4i", 0.1854, 0, 0.0859], ["Ga", "4i", 0.1818, 0, 0.7495], ["C", "2a", 0, 0, 0]], "relaxed_in": "r²SCAN", "starting_structure": "a calculated one from the Alexandria database"}, "values": {"mean_charges_e": {"La": 1.51, "Co": -0.31, "Ga": -0.56, "C": -1.28}, "mean_basin_volumes_Å3": {"La": 22.4, "Co": 15.4, "Ga": 21.1, "C": 13.3}}, "ground_state": {"method": "r²SCAN", "program": "our DFT code", "energy_above_hull_meV_per_atom": 14, "magnetic_order": "antiferromagnetic"}, "notes_on_the_results": {"notes": ["The remaining notes are on the crystal's structure and ground state.", "In its magnetic order, a distortion strains the crystal by up to 0.8% and shifts atoms by up to 0.03 Å, which is averaged out in the structure that is given."]}, "run_times": {"this_property": ["Our DFT code, r²SCAN single point with Bader charges (14 atoms, 360 k-points, spin-polarised): 4.7 min on 16 vCPUs (AMD EPYC)."]}}